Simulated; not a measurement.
{"formula": "RbScSn2F8", "space_group": "P-1", "property": "relaxed structure and formation energy", "method": {"name": "r²SCAN", "program": "dft", "known_error": "On oxides and halides in our tests, it missed measured formation enthalpies by 0.07 eV per atom and volumes by 1% on average. Its competing phases and elements may have used any of our builds. Put on one zero, their energies agreed within 0.13 meV per atom in nine of ten, but about one magnetic run in fifty ended in another state."}, "notes": ["The values with spin–orbit coupling rest on a further run, with no atom moved. All the others leave it out.", "The hull is built from a list of measured and predicted phases of these elements, in the same method. Most of those were relaxed by a learned potential and then loosely by DFT, which in a few left the potential's cell as it was.", "In our tests the cohesive energies of 22 transition metals missed by 0.4 eV per atom on average, and a compound carries its elements' errors in proportion.", "A label such as F1 counts that element's sites, in the structure's order.", "Our list of phases has no other structure of this formula, so none was compared.", "The gap of a halide in r²SCAN is typically 25 to 35% too narrow, by our tests."], "caution": "Some of these results are doubtful; see the notes after them.", "values": {"formation_energy_eV_per_atom": -3.115, "energy_above_hull_meV_per_atom": 47, "cohesive_energy_eV_per_atom": 4.64, "band_gap_eV": 3.42, "gap_is_direct": false, "least_direct_gap_eV": 3.78, "density_g_per_cm3": 4.11, "volume_Å3_per_atom": 17.49, "magnetic_order": "none", "formation_energy_with_spin_orbit_eV_per_atom": -3.109, "band_gap_with_spin_orbit_eV": 3.4, "least_direct_gap_with_spin_orbit_eV": 3.75, "dimensions_of_bonding": 3, "is_polar": false, "nearest_neighbours_Å": {"Sc–F": 2.0, "Sn–F": 2.04, "Rb–F": 2.8}, "neighbours": {"Rb": "10 F (6 at 2.80 to 2.88 and 4 at 3.27 to 3.28 Å)", "Sc": "6 F (2 at 2.00, 2 at 2.03 and 2 at 2.05 Å) [ScF₆ octahedron, angles 85 to 95°]", "Sn": "5 F at 2.04 to 2.72 Å", "F1 and F2": "1 Sc at 2.00 to 2.05 Å, 1 Sn at 2.24 to 2.44 Å (Sc–F–Sn 132 to 134°) and 1 Rb at 2.82 to 2.88 Å", "F3": "1 Sc at 2.03 Å, 1 Sn at 2.14 Å (Sc–F–Sn 159°) and 1 Rb at 3.28 Å", "F4": "2 Sn at 2.04 and 2.72 Å and 2 Rb at 2.80 and 3.27 Å"}, "shortest_distances_of_other_pairs_Å": {"Sn–Sn": 3.45, "Rb–Sc": 3.73, "Rb–Sn": 3.86, "Sc–Sn": 3.95}, "lowest_mixture_of_other_formulas": [{"formula": "RbSc2F7", "space_group": "Cmmm", "share_of_atoms": 0.417, "formation_energy_eV_per_atom": -4.064, "structure_is_by_analogy": true}, {"formula": "RbSn2F5", "space_group": "P1", "share_of_atoms": 0.333, "formation_energy_eV_per_atom": -2.6, "structure_is_by_analogy": true}, {"formula": "SnF2", "space_group": "Pbcn", "share_of_atoms": 0.25, "formation_energy_eV_per_atom": -2.406, "structure_is_from": "our own calculations"}], "energy_above_that_mixture_meV_per_atom": 47}, "structure": {"cell": {"a": 5.5, "b": 5.159, "c": 7.46, "alpha": 85.3, "beta": 93.13, "gamma": 85.4}, "sites": [["Rb", "1a", 0, 0, 0], ["Sc", "1b", 0, 0, 0.5], ["Sn", "2i", 0.4661, 0.4936, 0.269], ["F", "2i", 0.0792, 0.7084, 0.3464], ["F", "2i", 0.2537, 0.849, 0.701], ["F", "2i", 0.2618, 0.1827, 0.3688], ["F", "2i", 0.2887, 0.4179, 0.0335]], "relaxed_in": "r²SCAN", "before_relaxation": {"source": "a calculated one from the Alexandria database", "space_group": "P-1", "cell": {"a": 5.404, "b": 5.506, "c": 7.84, "alpha": 86.22, "beta": 87.9, "gamma": 86.27}, "sites": [["Rb", "1a", 0, 0, 0], ["Sc", "1b", 0, 0, 0.5], ["Sn", "2i", 0.4908, 0.4886, 0.2646], ["F", "2i", 0.1493, 0.7734, 0.3218], ["F", "2i", 0.2357, 0.858, 0.6859], ["F", "2i", 0.2484, 0.2531, 0.4203], ["F", "2i", 0.3235, 0.3479, 0.0597]]}}, "notes_on_the_results": {"notes": ["DFT reaches this structure both by itself and after a learned potential has taken the relaxation's first steps. No distortion of lower symmetry was looked for, except any that an order of spins or orbitals brings, so the crystal may be unstable against one.", "The crystal's relaxation moved far from the starting structure.", "Through its 6 F, Sc shares corners with 6 Sn. Through its 5 F, Sn shares an edge with 1 Sn, and corners with 3 Sc. That count leaves out Rb.", "The formation energy is relative to bcc Rb, hcp Sc (ferromagnetic in r²SCAN, unlike the real metal; the moments lower that metal by about 40 meV per Sc atom), grey Sn and F₂ molecules.", "The SnF₂ in the mixture lies 4 meV per atom below a measured form, which is in space group C2/c (COD 1523455).", "No moments survive from a start with parallel spins.", "The band gap is indirect, from the zone-boundary point k = (0.5, 0.5, 0) to Γ. The least direct gap lies at the zone-boundary point k = (0.5, 0.5, 0). Here k is in the reciprocal axes of the conventional cell."]}, "run_times": {"relaxation_and_ground_state": ["The learned potential PET-MAD, first guess at the structure, which DFT may not use (12 atoms): 17 s on 4 vCPUs (AMD EPYC).", "r²SCAN single point, 3 runs (12 atoms): from 9 s (32 k-points) to 17 s (60 k-points, spin-polarised) on 4 vCPUs (Intel Xeon), summing to 40 s.", "r²SCAN single point (12 atoms, 196 k-points): 11 s on 16 vCPUs (Intel Xeon).", "r²SCAN relaxation, 2 runs (12 atoms): 6 s (32 k-points, 2 steps) and 8 s (60 k-points, 8 steps) on 16 vCPUs.", "r²SCAN relaxation (12 atoms, 24 k-points, 10 steps): 24 s on 4 vCPUs (Intel Xeon).", "r²SCAN single point with band energies (12 atoms, 60 k-points, bands at 185 k-points): 8 s on 16 vCPUs (AMD EPYC).", "r²SCAN single point with band energies, 2 runs (12 atoms, 60 k-points): 13 s (bands at 15 k-points) and 17 s (bands at 38 k-points) on 4 vCPUs (Intel Xeon).", "r²SCAN+SOC single point with band energies (12 atoms, 32 k-points, bands at 14 k-points): 10 s on 16 vCPUs (Intel Xeon).", "Together these used 19 vCPU-minutes."]}}